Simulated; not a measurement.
{"series": "Permittivity and gap: perovskite ATiO₃ with 1 In for Ti and 1 interstitial H in 8 formula units, in the lowest arrangement found, stress-free", "what_changes": "A", "about": "These values are gathered from the members' own records, and the series may have further members that aren't given here. A pair of members is compared in the methods that have both. The methods disagree on it if two put it in opposite orders, each by more than any stated margin, and it's otherwise too close to tell if one is within that margin. Signs are counted likewise. A percentage is null where the mean size is within the margin. Agreement between methods doesn't show that they're right.", "quantities": [{"quantity": "1000 over the mean static permittivity", "methods_and_checks": [{"for": ["Ba"], "about": "DFT in VASP at 0 K, in small ordered cells, from structures that the learned potential PET-MAD proposed. Each functional has its own relaxations. A ferroelectric cell's permittivity is that of one frozen domain. So a dopant or strain that makes it more polar can lower it here, and yet raise it at room temperature, by bringing the Curie point nearer. No such permittivity has a check against measurements. Of the checks against measurements that bear on such cells, r²SCAN+rVV10 passed 2 and missed 3, as the members' records say. It missed the check of changes with doping and alloying. A doped cell is one arrangement in one shape of cell, either of which can decide the sign of a change."}, {"for": ["Ca"], "about": "DFT in VASP at 0 K, in small ordered cells, from structures that the learned potential PET-MAD proposed. Each functional has its own relaxations. A ferroelectric cell's permittivity is that of one frozen domain. So a dopant or strain that makes it more polar can lower it here, and yet raise it at room temperature, by bringing the Curie point nearer. No such permittivity has a check against measurements. Of the checks against measurements that bear on such cells, r²SCAN+rVV10 passed 2 and missed 3, as the members' records say. It missed the check of changes with doping and alloying. A doped cell is one arrangement in one shape of cell, either of which can decide the sign of a change. Undoped CaTiO₃'s permittivity in r²SCAN+rVV10 is about 290 to 590 along its axes, against a measured 170 at room temperature (quoted by Železný and others)."}, {"for": ["Sr"], "about": "DFT in VASP at 0 K, in small ordered cells, from structures that the learned potential PET-MAD proposed. Each functional has its own relaxations. A ferroelectric cell's permittivity is that of one frozen domain. So a dopant or strain that makes it more polar can lower it here, and yet raise it at room temperature, by bringing the Curie point nearer. No such permittivity has a check against measurements. Of the checks against measurements that bear on such cells, r²SCAN+rVV10 passed 2 and missed 3, as the members' records say. It missed the check of changes with doping and alloying. A doped cell is one arrangement in one shape of cell, either of which can decide the sign of a change. Undoped SrTiO₃ is slightly ferroelectric here in r²SCAN+rVV10 and PBEsol, but not in the LDA, so a change that undoes this can raise its permittivity. The real crystal isn't polar even when cold, because of its ions' quantum motion, which is left out here."}], "members": [{"member": "Ba", "note": "By formal charges, its ions' shifts give a polarisation in µC/cm² of 17.7 in r²SCAN+rVV10, 17.8 in PBEsol and 15.1 in the LDA. Its own record lists a doubt.", "r²SCAN+rVV10": 26.1, "PBEsol": 22.4, "LDA": 15.4}, {"member": "Ca", "note": "By formal charges, its ions' shifts give a polarisation in µC/cm² of 10.2 in r²SCAN+rVV10, 10.9 in PBEsol and 8 in the LDA. Its own record lists a doubt.", "r²SCAN+rVV10": 9.0, "PBEsol": 10.3, "LDA": 9.7}, {"member": "Sr", "note": "By formal charges, its ions' shifts give a polarisation in µC/cm² of 15.6 in r²SCAN+rVV10, 16.4 in PBEsol and 13 in the LDA. Its own record lists a doubt.", "r²SCAN+rVV10": 11.6, "PBEsol": 10.1, "LDA": 12.7}], "agreement": {"margin": 0.4, "all methods": {"on_each_member's_sign": {"agree": 3, "disagree": 0}, "on_each_pair's_order": {"agree": 2, "disagree": 0, "too_close_to_tell": 1}}, "PBEsol against r²SCAN+rVV10": {"on_each_member's_sign": {"agree": 3, "disagree": 0}, "on_each_pair's_order": {"agree": 2, "disagree": 0, "too_close_to_tell": 1}, "mean_difference": -1.3, "mean_absolute_difference_as_percent_of_the_mean_size": 13.9, "mean_absolute_difference_in_changes_between_members_as_percent_of_their_mean_size": 29.2}, "LDA against r²SCAN+rVV10": {"on_each_member's_sign": {"agree": 3, "disagree": 0}, "on_each_pair's_order": {"agree": 3, "disagree": 0}, "mean_difference": -2.97, "mean_absolute_difference_as_percent_of_the_mean_size": 26.8, "mean_absolute_difference_in_changes_between_members_as_percent_of_their_mean_size": 69.0}}}, {"quantity": "the permittivity between fields of ±1 MV/cm along the most polarisable axis", "methods_and_checks": ["DFT in VASP at 0 K, in small ordered cells, from structures that the learned potential PET-MAD proposed. Each functional has its own relaxations. Of the checks against measurements that bear on such cells, r²SCAN+rVV10 passed none and missed 1, as the members' records say. A doped cell is one arrangement in one shape of cell, either of which can decide the sign of a change."], "members": [{"member": "Ba", "note": "The field switches it in every functional. Its own record lists a doubt.", "r²SCAN+rVV10": 88.7, "PBEsol": 94.1, "LDA": 181.0}, {"member": "Ca", "note": "Its own record lists a doubt.", "r²SCAN+rVV10": 116.0, "PBEsol": 125.0, "LDA": 101.0}, {"member": "Sr", "note": "Its own record lists a doubt.", "r²SCAN+rVV10": 98.6, "PBEsol": 109.0, "LDA": 89.4}], "agreement": {"margin": 3.0, "all methods": {"on_each_member's_sign": {"agree": 3, "disagree": 0}, "on_each_pair's_order": {"agree": 1, "disagree": 2}}, "PBEsol against r²SCAN+rVV10": {"on_each_member's_sign": {"agree": 3, "disagree": 0}, "on_each_pair's_order": {"agree": 3, "disagree": 0}, "mean_difference": 8.27, "mean_absolute_difference_as_percent_of_the_mean_size": 8.2, "mean_absolute_difference_in_changes_between_members_as_percent_of_their_mean_size": 18.3}, "LDA against r²SCAN+rVV10": {"on_each_member's_sign": {"agree": 3, "disagree": 0}, "on_each_pair's_order": {"agree": 1, "disagree": 2}, "mean_difference": 22.7, "mean_absolute_difference_as_percent_of_the_mean_size": 38.4, "mean_absolute_difference_in_changes_between_members_as_percent_of_their_mean_size": 393.0}}}, {"quantity": "the gap, in eV", "methods_and_checks": ["DFT in VASP at 0 K, in small ordered cells, from structures that the learned potential PET-MAD proposed. Each functional has its own relaxations, but for the hybrids and any G₀W₀, which are on the r²SCAN+rVV10 structures. Of the checks against measurements that bear on such cells, HSE06 passed 1 and missed none, as the members' records say. A doped cell is one arrangement in one shape of cell, either of which can decide the sign of a change."], "members": [{"member": "Ba", "note": "Its own record lists a doubt.", "r²SCAN+rVV10": 2.78, "PBEsol": 2.36, "LDA": 2.18, "HSE06": 3.93, "dielectric-dependent hybrid": 4.06}, {"member": "Ca", "note": "Its own record lists a doubt.", "r²SCAN+rVV10": 2.76, "PBEsol": 2.42, "LDA": 2.28, "HSE06": 3.92, "dielectric-dependent hybrid": 4.02}, {"member": "Sr", "note": "Its own record lists a doubt.", "r²SCAN+rVV10": 2.43, "PBEsol": 2.05, "LDA": 2.0, "HSE06": 3.57, "dielectric-dependent hybrid": 3.68}], "agreement": {"margin": 0.02, "all methods": {"on_each_member's_sign": {"agree": 3, "disagree": 0}, "on_each_pair's_order": {"agree": 2, "disagree": 1}}, "PBEsol against r²SCAN+rVV10": {"on_each_member's_sign": {"agree": 3, "disagree": 0}, "on_each_pair's_order": {"agree": 2, "disagree": 0, "too_close_to_tell": 1}, "mean_difference": -0.38, "mean_absolute_difference_as_percent_of_the_mean_size": 14.3, "mean_absolute_difference_in_changes_between_members_as_percent_of_their_mean_size": 22.9}, "LDA against r²SCAN+rVV10": {"on_each_member's_sign": {"agree": 3, "disagree": 0}, "on_each_pair's_order": {"agree": 2, "disagree": 0, "too_close_to_tell": 1}, "mean_difference": -0.503, "mean_absolute_difference_as_percent_of_the_mean_size": 18.9, "mean_absolute_difference_in_changes_between_members_as_percent_of_their_mean_size": 48.6}, "HSE06 against r²SCAN+rVV10": {"on_each_member's_sign": {"agree": 3, "disagree": 0}, "on_each_pair's_order": {"agree": 2, "disagree": 0, "too_close_to_tell": 1}, "mean_difference": 1.15, "mean_absolute_difference_as_percent_of_the_mean_size": 43.3, "mean_absolute_difference_in_changes_between_members_as_percent_of_their_mean_size": 5.7}, "dielectric-dependent hybrid against r²SCAN+rVV10": {"on_each_member's_sign": {"agree": 3, "disagree": 0}, "on_each_pair's_order": {"agree": 2, "disagree": 0, "too_close_to_tell": 1}, "mean_difference": 1.26, "mean_absolute_difference_as_percent_of_the_mean_size": 47.6, "mean_absolute_difference_in_changes_between_members_as_percent_of_their_mean_size": 8.6}}}]}